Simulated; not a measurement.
{"material": "amorphous Ta₀.₇Lu₀.₃O₂.₂ on SiGe", "family": "amorphous insulators on silicon, germanium and other cubic channels", "design": {"channel": "SiGe", "host": "Ta", "guest": "Lu", "share": 0.3, "nitrogen": 0}, "what": "one periodic stack of amorphous Ta₀.₇Lu₀.₃O₂.₂ and SiGe(001), with two interfaces", "formula": "Lu11Ta25Ge44O95Si44", "method": "A stack is periodic, with two abrupt interfaces on SiGe(001), and has no native oxide, interlayer, hydrogen or fixed charge. The insulator has just enough extra anions to take the electrons of the faces' cut bonds. The channel is an unstrained, ordered cell of eight atoms, and not a random alloy. The insulator was melted and quenched between the faces by the learned potential PET-MAD, with every mass set to 25 u, under restraints that keep the channel whole, its back bonds free of anions, the anions apart and the film unpolarised. Then r²SCAN relaxed it for up to about eight steps at one k-point, with the channel's inner planes held, and lined up the two sides by the potentials at their atoms. The insulator's edges are medians over 5 cells of the glass alone, which PET-MAD quenched and r²SCAN relaxed. They are from PBE0 with 1/ε∞ of exact exchange, in one snapshot of PET-MAD's zero-point and 300 K vibrations. The channel's edges are HSE06's at r²SCAN's lattice, with the valence edge raised as spin–orbit coupling raises r²SCAN's. The code is our DFT code, but for the channel's lattice and spin–orbit shift and the glass's ε∞, which are VASP's.", "check_against_measurements": {"summary": "This method failed its check, against internal photoemission from one group on 12 channels and photoemission from seven groups on silicon. Between channels, a change in the insulator's conduction edge over the channel's valence edge was 0.68 eV off (root mean square), where 0.5 was allowed and predicting no change gives 0.70. A change of insulator was 0.69 eV off for electrons, against 0.64, and 0.87 for holes, against 0.92. Without silica, both were about twice as far off as predicting no change. Against internal photoemission, the conduction edges of insulators other than silica lay 0.5 eV too low on silicon, on average, and 0.5 eV too high on germanium. Barriers for holes were 0.7 eV too high on average, and Al₂O₃'s and HfO₂'s on silicon 0.9 to 2.3 eV too high. Nine of the alloy channels weren't compared, SiGe among them. The channel's gap, which the barrier for electrons subtracts, is unchecked, as are the density, the permittivity and the bonds.", "properties": {}}, "caveats": ["The potential feels no long-range field, and it sets where the ions near the interface end up, and so the interface's dipole. Melting eight pairs again in r²SCAN moved their mean barriers by up to 0.7 eV, and the standard errors leave that out.", "A stack has a gap if r²SCAN gives it over 0.3 eV at its one k-point. The others are averaged in, and the mean is unsound if they are the majority.", "By our own rule, a cell is partly crystallised if its cations' strongest Bragg peak is over half a perfect crystal's. Glassy ones have 0.15 to 0.4 of it, and some lie between.", "The hybrid's gaps of these glasses can miss those of real films by about 2 eV either way. Silica's is 9.9 eV against a measured 8.9 (Afanas'ev and Stesmans, 2000)."], "this_stack": {"electron_barrier_ev": 0.397, "hole_barrier_ev": 4.321, "r2scan_gap_at_one_k_point_ev": 0.766}, "mean_of_all_stacks": {"electron_barrier_ev": 1.178, "hole_barrier_ev": 3.538, "percent_with_a_gap": 100.0}, "partly_crystallised": false, "strongest_bragg_peak_of_the_cations": 0.234, "mean_atom_of_the_channel_faces": {"bonds_to_insulator_anions": 2.188, "bonds_to_insulator_cations": 0.0, "bonds_along_the_face": 0.0, "share_with_under_four_bonds": 0.0}, "largest_force_left_ev_angstrom": 0.038, "quench_ps": 14.4, "structure_from_learned_potential": {"lattice_angstrom": [[11.106, 0.0, 0.0], [0.0, 11.106, 0.0], [0.0, 0.0, 31.049]], "sites_fractional": [["Si", 0.0012, 0.9323, 0.4653], ["Ge", 0.2665, 0.2732, 0.4363], ["Si", 0.0283, 0.5144, 0.4458], ["Ge", 0.2399, 0.7269, 0.4405], ["Si", 0.5334, 0.0194, 0.4478], ["Ge", 0.7349, 0.2389, 0.4458], ["Si", 0.4739, 0.4811, 0.4455], ["Ge", 0.7552, 0.7868, 0.4477], ["Si", 0.1156, 0.379, 0.3966], ["Ge", 0.3861, 0.118, 0.4026], ["Si", 0.1155, 0.8757, 0.4037], ["Ge", 0.3894, 0.6248, 0.3987], ["Si", 0.617, 0.3757, 0.4021], ["Ge", 0.8987, 0.1163, 0.4088], ["Si", 0.6265, 0.8891, 0.398], ["Ge", 0.8766, 0.628, 0.4077], ["Si", 0.9973, 0.246, 0.3572], ["Ge", 0.2455, 0.0001, 0.3596], ["Si", 0.999, 0.7481, 0.3588], ["Ge", 0.25, 0.5038, 0.3559], ["Si", 0.5026, 0.2486, 0.357], ["Ge", 0.759, 0.0133, 0.3579], ["Si", 0.5086, 0.7554, 0.3568], ["Ge", 0.7472, 0.5039, 0.3603], ["Si", 0.1223, 0.125, 0.313], ["Ge", 0.3778, 0.375, 0.313], ["Si", 0.1223, 0.625, 0.313], ["Ge", 0.3778, 0.875, 0.313], ["Si", 0.6223, 0.125, 0.313], ["Ge", 0.8778, 0.375, 0.313], ["Si", 0.6223, 0.625, 0.313], ["Ge", 0.8778, 0.875, 0.313], ["Si", 0.0027, 0.0, 0.2683], ["Ge", 0.2472, 0.25, 0.2683], ["Si", 0.0027, 0.5, 0.2683], ["Ge", 0.2472, 0.75, 0.2683], ["Si", 0.5027, 0.0, 0.2683], ["Ge", 0.7472, 0.25, 0.2683], ["Si", 0.5027, 0.5, 0.2683], ["Ge", 0.7472, 0.75, 0.2683], ["Si", 0.1223, 0.375, 0.2236], ["Ge", 0.3778, 0.125, 0.2236], ["Si", 0.1223, 0.875, 0.2236], ["Ge", 0.3778, 0.625, 0.2236], ["Si", 0.6223, 0.375, 0.2236], ["Ge", 0.8778, 0.125, 0.2236], ["Si", 0.6223, 0.875, 0.2236], ["Ge", 0.8778, 0.625, 0.2236], ["Si", 0.0027, 0.25, 0.1788], ["Ge", 0.2472, 0.0, 0.1788], ["Si", 0.0027, 0.75, 0.1788], ["Ge", 0.2472, 0.5, 0.1788], ["Si", 0.5027, 0.25, 0.1788], ["Ge", 0.7472, 0.0, 0.1788], ["Si", 0.5027, 0.75, 0.1788], ["Ge", 0.7472, 0.5, 0.1788], ["Si", 0.1223, 0.125, 0.1341], ["Ge", 0.3778, 0.375, 0.1341], ["Si", 0.1223, 0.625, 0.1341], ["Ge", 0.3778, 0.875, 0.1341], ["Si", 0.6223, 0.125, 0.1341], ["Ge", 0.8778, 0.375, 0.1341], ["Si", 0.6223, 0.625, 0.1341], ["Ge", 0.8778, 0.875, 0.1341], ["Si", 0.0045, 0.9959, 0.0901], ["Ge", 0.2493, 0.2466, 0.0892], ["Si", 0.0045, 0.5023, 0.0901], ["Ge", 0.2485, 0.7494, 0.0858], ["Si", 0.5092, 0.9949, 0.0873], ["Ge", 0.7451, 0.2486, 0.0873], ["Si", 0.5058, 0.5011, 0.0886], ["Ge", 0.7372, 0.7613, 0.0903], ["Si", 0.1154, 0.3668, 0.0463], ["Ge", 0.3836, 0.1196, 0.0436], ["Si", 0.1208, 0.8789, 0.0412], ["Ge", 0.3938, 0.6303, 0.0413], ["Si", 0.6229, 0.3794, 0.041], ["Ge", 0.8712, 0.1099, 0.0464], ["Si", 0.6071, 0.8605, 0.0386], ["Ge", 0.888, 0.6499, 0.0524], ["Si", 0.0196, 0.2085, 0.0064], ["Ge", 0.2405, 0.0134, 0.9966], ["Si", 0.9636, 0.792, 0.9995], ["Ge", 0.2674, 0.4759, 0.0076], ["Si", 0.4984, 0.3122, 0.9832], ["Ge", 0.7458, 0.9866, 0.996], ["Si", 0.5373, 0.6798, 0.9818], ["Ge", 0.7645, 0.5275, 0.009], ["O", 0.4801, 0.1928, 0.6177], ["O", 0.6746, 0.0353, 0.7705], ["O", 0.0912, 0.0114, 0.6997], ["Ta", 0.0487, 0.627, 0.6062], ["O", 0.0846, 0.3934, 0.9088], ["Ta", 0.0409, 0.0546, 0.843], ["O", 0.964, 0.4743, 0.6897], ["O", 0.4883, 0.5606, 0.9529], ["O", 0.0234, 0.2282, 0.5486], ["O", 0.2362, 0.8358, 0.7644], ["Ta", 0.3719, 0.4973, 0.7687], ["O", 0.671, 0.77, 0.4958], ["O", 0.9884, 0.6048, 0.7603], ["O", 0.6253, 0.4307, 0.8536], ["O", 0.541, 0.6353, 0.8707], ["O", 0.6742, 0.2831, 0.5809], ["O", 0.5017, 0.7825, 0.9455], ["O", 0.0649, 0.2748, 0.7051], ["O", 0.4775, 0.9032, 0.7338], ["Ta", 0.1658, 0.805, 0.5392], ["O", 0.8424, 0.3663, 0.8954], ["O", 0.3778, 0.3665, 0.8106], ["Ta", 0.9452, 0.9952, 0.7286], ["Ta", 0.3458, 0.2095, 0.7749], ["O", 0.7832, 0.5173, 0.5599], ["O", 0.8949, 0.4869, 0.9723], ["O", 0.865, 0.8813, 0.9748], ["O", 0.4151, 0.0551, 0.8058], ["Lu", 0.9008, 0.3699, 0.538], ["Ta", 0.5366, 0.9497, 0.7855], ["O", 0.9886, 0.4591, 0.4909], ["O", 0.0465, 0.7902, 0.5851], ["O", 0.1285, 0.639, 0.6571], ["O", 0.8878, 0.6518, 0.6265], ["O", 0.8882, 0.845, 0.7138], ["Ta", 0.5643, 0.1423, 0.9161], ["O", 0.5597, 0.9931, 0.5689], ["O", 0.0016, 0.7171, 0.9548], ["O", 0.3373, 0.7674, 0.6674], ["O", 0.6411, 0.1394, 0.6781], ["O", 0.5021, 0.1663, 0.9774], ["Lu", 0.3829, 0.5926, 0.5487], ["O", 0.1309, 0.1314, 0.9875], ["O", 0.6757, 0.3573, 0.7051], ["O", 0.9171, 0.1979, 0.8486], ["O", 0.1761, 0.9481, 0.8403], ["O", 0.9518, 0.9577, 0.8767], ["Ta", 0.5688, 0.8532, 0.5381], ["Ta", 0.714, 0.6279, 0.5995], ["O", 0.6831, 0.5968, 0.6619], ["O", 0.696, 0.0593, 0.9474], ["O", 0.5456, 0.5087, 0.7717], ["O", 0.1825, 0.5466, 0.9642], ["O", 0.5107, 0.5371, 0.4922], ["Ta", 0.5438, 0.8104, 0.8875], ["O", 0.521, 0.9856, 0.8901], ["O", 0.3664, 0.3862, 0.4561], ["O", 0.8585, 0.9044, 0.4645], ["Ta", 0.152, 0.1397, 0.533], ["O", 0.7061, 0.8065, 0.8953], ["O", 0.0532, 0.188, 0.6321], ["Ta", 0.1781, 0.1611, 0.6725], ["Lu", 0.0931, 0.4358, 0.7442], ["O", 0.2112, 0.1907, 0.8115], ["Lu", 0.384, 0.0361, 0.5913], ["O", 0.5654, 0.571, 0.5797], ["O", 0.9692, 0.594, 0.8879], ["O", 0.5641, 0.3389, 0.9344], ["O", 0.2337, 0.5671, 0.7283], ["Ta", 0.6781, 0.1855, 0.7378], ["O", 0.141, 0.6042, 0.4517], ["O", 0.9825, 0.0127, 0.7868], ["O", 0.9395, 0.2309, 0.9618], ["Ta", 0.6178, 0.5144, 0.7112], ["O", 0.6216, 0.1286, 0.4628], ["Lu", 0.3208, 0.0209, 0.8827], ["Ta", 0.3018, 0.6095, 0.6725], ["O", 0.2833, 0.1243, 0.7267], ["O", 0.1002, 0.7099, 0.8354], ["O", 0.3698, 0.8279, 0.859], ["O", 0.8205, 0.3039, 0.6428], ["O", 0.8432, 0.1213, 0.7175], ["O", 0.7305, 0.6049, 0.7432], ["O", 0.333, 0.5213, 0.6213], ["Ta", 0.2439, 0.7803, 0.8196], ["O", 0.4177, 0.3935, 0.5554], ["O", 0.283, 0.7445, 0.4971], ["O", 0.0965, 0.449, 0.8157], ["O", 0.433, 0.7785, 0.5601], ["O", 0.1175, 0.1654, 0.8865], ["O", 0.492, 0.9378, 0.4884], ["Ta", 0.381, 0.3327, 0.6101], ["O", 0.5151, 0.217, 0.7529], ["O", 0.7511, 0.2735, 0.7839], ["O", 0.8351, 0.4755, 0.819], ["O", 0.3496, 0.4576, 0.8879], ["Lu", 0.615, 0.4168, 0.5359], ["O", 0.6651, 0.1968, 0.8699], ["Ta", 0.6397, 0.2706, 0.639], ["O", 0.1849, 0.6325, 0.5623], ["Lu", 0.8905, 0.7859, 0.8955], ["O", 0.015, 0.4466, 0.6021], ["O", 0.0514, 0.8164, 0.497], ["O", 0.5841, 0.8133, 0.817], ["Lu", 0.3, 0.9223, 0.7085], ["O", 0.278, 0.9732, 0.9443], ["O", 0.6907, 0.7817, 0.5807], ["Ta", 0.7575, 0.3205, 0.8428], ["Ta", 0.0258, 0.5435, 0.9419], ["O", 0.2194, 0.2201, 0.488], ["O", 0.2254, 0.9652, 0.5518], ["O", 0.4102, 0.188, 0.8927], ["Lu", 0.883, 0.6539, 0.7035], ["O", 0.7524, 0.3244, 0.4955], ["O", 0.328, 0.6262, 0.8041], ["O", 0.5226, 0.3954, 0.644], ["O", 0.2598, 0.3037, 0.6532], ["Lu", 0.6788, 0.6111, 0.8168], ["Ta", 0.5047, 0.4828, 0.8999], ["Ta", 0.9737, 0.2654, 0.9051], ["O", 0.6819, 0.6435, 0.9798], ["O", 0.2798, 0.1942, 0.5741], ["Lu", 0.2247, 0.3396, 0.8583], ["O", 0.2793, 0.0344, 0.6491], ["Ta", 0.9729, 0.5857, 0.8207], ["Ta", 0.9774, 0.3401, 0.6518], ["O", 0.4447, 0.55, 0.7052], ["O", 0.8477, 0.7071, 0.83], ["O", 0.0536, 0.04, 0.4951], ["O", 0.3611, 0.3612, 0.9828], ["O", 0.284, 0.3569, 0.7424]]}, "structure_after_r2scan": {"lattice_angstrom": [[11.106, 0.0, 0.0], [0.0, 11.106, 0.0], [0.0, 0.0, 31.049]], "sites_fractional": [["Si", 0.9984, 0.9388, 0.4617], ["Ge", 0.2666, 0.2735, 0.437], ["Si", 0.0285, 0.5123, 0.4462], ["Ge", 0.2388, 0.7209, 0.4414], ["Si", 0.5335, 0.0167, 0.4479], ["Ge", 0.7331, 0.2345, 0.4453], ["Si", 0.4732, 0.4792, 0.4448], ["Ge", 0.7582, 0.7853, 0.4477], ["Si", 0.1156, 0.3762, 0.3975], ["Ge", 0.3839, 0.1173, 0.4041], ["Si", 0.1188, 0.8697, 0.4041], ["Ge", 0.3895, 0.6247, 0.3989], ["Si", 0.6178, 0.3726, 0.4026], ["Ge", 0.8991, 0.1156, 0.4099], ["Si", 0.6276, 0.8856, 0.3989], ["Ge", 0.8764, 0.6261, 0.4087], ["Si", 0.9963, 0.245, 0.3573], ["Ge", 0.2455, 0.9985, 0.3595], ["Si", 0.998, 0.7461, 0.3589], ["Ge", 0.2487, 0.502, 0.3561], ["Si", 0.5008, 0.2471, 0.3572], ["Ge", 0.7584, 0.0119, 0.3582], ["Si", 0.5083, 0.7556, 0.3565], ["Ge", 0.7472, 0.5025, 0.3601], ["Si", 0.1223, 0.125, 0.313], ["Ge", 0.3778, 0.375, 0.313], ["Si", 0.1223, 0.625, 0.313], ["Ge", 0.3778, 0.875, 0.313], ["Si", 0.6223, 0.125, 0.313], ["Ge", 0.8778, 0.375, 0.313], ["Si", 0.6223, 0.625, 0.313], ["Ge", 0.8778, 0.875, 0.313], ["Si", 0.0027, 0.0, 0.2683], ["Ge", 0.2472, 0.25, 0.2683], ["Si", 0.0027, 0.5, 0.2683], ["Ge", 0.2472, 0.75, 0.2683], ["Si", 0.5027, 0.0, 0.2683], ["Ge", 0.7472, 0.25, 0.2683], ["Si", 0.5027, 0.5, 0.2683], ["Ge", 0.7472, 0.75, 0.2683], ["Si", 0.1223, 0.375, 0.2236], ["Ge", 0.3778, 0.125, 0.2236], ["Si", 0.1223, 0.875, 0.2236], ["Ge", 0.3778, 0.625, 0.2236], ["Si", 0.6223, 0.375, 0.2236], ["Ge", 0.8778, 0.125, 0.2236], ["Si", 0.6223, 0.875, 0.2236], ["Ge", 0.8778, 0.625, 0.2236], ["Si", 0.0027, 0.25, 0.1788], ["Ge", 0.2472, 0.0, 0.1788], ["Si", 0.0027, 0.75, 0.1788], ["Ge", 0.2472, 0.5, 0.1788], ["Si", 0.5027, 0.25, 0.1788], ["Ge", 0.7472, 0.0, 0.1788], ["Si", 0.5027, 0.75, 0.1788], ["Ge", 0.7472, 0.5, 0.1788], ["Si", 0.1223, 0.125, 0.1341], ["Ge", 0.3778, 0.375, 0.1341], ["Si", 0.1223, 0.625, 0.1341], ["Ge", 0.3778, 0.875, 0.1341], ["Si", 0.6223, 0.125, 0.1341], ["Ge", 0.8778, 0.375, 0.1341], ["Si", 0.6223, 0.625, 0.1341], ["Ge", 0.8778, 0.875, 0.1341], ["Si", 0.0042, 0.9946, 0.0902], ["Ge", 0.2465, 0.246, 0.0914], ["Si", 0.0058, 0.5015, 0.0906], ["Ge", 0.2504, 0.746, 0.0862], ["Si", 0.5042, 0.9987, 0.0876], ["Ge", 0.7447, 0.2488, 0.0878], ["Si", 0.5072, 0.4978, 0.0881], ["Ge", 0.7386, 0.7605, 0.09], ["Si", 0.1155, 0.3654, 0.0469], ["Ge", 0.3902, 0.1408, 0.0463], ["Si", 0.124, 0.8765, 0.0418], ["Ge", 0.3916, 0.6228, 0.0405], ["Si", 0.6217, 0.3717, 0.0391], ["Ge", 0.8714, 0.1118, 0.0467], ["Si", 0.6058, 0.8612, 0.0383], ["Ge", 0.891, 0.647, 0.0522], ["Si", 0.022, 0.2079, 0.0074], ["Ge", 0.2492, 0.0189, 0.003], ["Si", 0.9687, 0.7862, 0.9995], ["Ge", 0.27, 0.4651, 0.0069], ["Si", 0.4839, 0.2793, 0.9888], ["Ge", 0.7517, 0.9821, 0.9976], ["Si", 0.541, 0.6786, 0.9852], ["Ge", 0.7668, 0.5223, 0.0101], ["O", 0.4823, 0.1863, 0.6165], ["O", 0.6738, 0.0187, 0.7711], ["O", 0.0927, 0.994, 0.6955], ["Ta", 0.0473, 0.6175, 0.6051], ["O", 0.0976, 0.3802, 0.9091], ["Ta", 0.0502, 0.0448, 0.8412], ["O", 0.9603, 0.4559, 0.6895], ["O", 0.5037, 0.5512, 0.9566], ["O", 0.0224, 0.2251, 0.5494], ["O", 0.2474, 0.824, 0.7656], ["Ta", 0.3683, 0.4794, 0.7698], ["O", 0.6747, 0.7675, 0.4967], ["O", 0.9828, 0.5936, 0.7584], ["O", 0.6342, 0.4165, 0.8555], ["O", 0.5633, 0.6214, 0.8752], ["O", 0.6745, 0.2876, 0.5819], ["O", 0.5039, 0.7718, 0.9455], ["O", 0.0645, 0.2575, 0.7043], ["O", 0.4806, 0.8883, 0.7319], ["Ta", 0.1592, 0.8024, 0.5383], ["O", 0.8528, 0.3536, 0.8939], ["O", 0.3772, 0.3456, 0.8119], ["Ta", 0.9503, 0.9777, 0.727], ["Ta", 0.3434, 0.1919, 0.7768], ["O", 0.7823, 0.5146, 0.5583], ["O", 0.9005, 0.4828, 0.9722], ["O", 0.8703, 0.8786, 0.9774], ["O", 0.4141, 0.0352, 0.8053], ["Lu", 0.8982, 0.3648, 0.5371], ["Ta", 0.5355, 0.9323, 0.7846], ["O", 0.987, 0.4558, 0.4913], ["O", 0.0423, 0.7809, 0.5849], ["O", 0.1235, 0.6273, 0.6571], ["O", 0.8862, 0.641, 0.6267], ["O", 0.8927, 0.8264, 0.7154], ["Ta", 0.5727, 0.1257, 0.9158], ["O", 0.5654, 0.9886, 0.5705], ["O", 0.0021, 0.7106, 0.9541], ["O", 0.333, 0.7546, 0.6681], ["O", 0.64, 0.1268, 0.6777], ["O", 0.497, 0.14, 0.971], ["Lu", 0.3814, 0.5907, 0.5468], ["O", 0.1347, 0.131, 0.9902], ["O", 0.6746, 0.3417, 0.7053], ["O", 0.9298, 0.1869, 0.8476], ["O", 0.1829, 0.9309, 0.8425], ["O", 0.9575, 0.9441, 0.8724], ["Ta", 0.5725, 0.8506, 0.5381], ["Ta", 0.7123, 0.621, 0.5991], ["O", 0.6825, 0.5819, 0.6613], ["O", 0.7041, 0.0536, 0.9472], ["O", 0.5425, 0.4839, 0.7709], ["O", 0.185, 0.5408, 0.9642], ["O", 0.5085, 0.536, 0.4921], ["Ta", 0.5501, 0.7948, 0.8881], ["O", 0.521, 0.9731, 0.8906], ["O", 0.3655, 0.3867, 0.4575], ["O", 0.8567, 0.9052, 0.4656], ["Ta", 0.1496, 0.1366, 0.5325], ["O", 0.711, 0.8123, 0.8966], ["O", 0.0581, 0.1737, 0.631], ["Ta", 0.1812, 0.148, 0.6719], ["Lu", 0.0883, 0.4202, 0.7438], ["O", 0.2122, 0.1697, 0.8149], ["Lu", 0.3863, 0.029, 0.5898], ["O", 0.5627, 0.5653, 0.5799], ["O", 0.9745, 0.5822, 0.8863], ["O", 0.5643, 0.3178, 0.937], ["O", 0.2299, 0.5493, 0.7286], ["Ta", 0.6772, 0.1679, 0.7377], ["O", 0.1416, 0.5996, 0.456], ["O", 0.0003, 0.002, 0.7838], ["O", 0.9446, 0.2256, 0.9616], ["Ta", 0.6116, 0.4983, 0.7097], ["O", 0.6233, 0.1237, 0.4641], ["Lu", 0.3203, 0.9966, 0.8887], ["Ta", 0.2965, 0.597, 0.6732], ["O", 0.2762, 0.1099, 0.7283], ["O", 0.0988, 0.6996, 0.8324], ["O", 0.3701, 0.8053, 0.8629], ["O", 0.822, 0.2826, 0.6435], ["O", 0.8418, 0.0997, 0.7181], ["O", 0.722, 0.5907, 0.7421], ["O", 0.3287, 0.5085, 0.6224], ["Ta", 0.2468, 0.7675, 0.8208], ["O", 0.4176, 0.3901, 0.5558], ["O", 0.282, 0.7402, 0.4988], ["O", 0.084, 0.4382, 0.8129], ["O", 0.4377, 0.7746, 0.5603], ["O", 0.1233, 0.1428, 0.89], ["O", 0.4921, 0.9384, 0.4899], ["Ta", 0.3791, 0.3243, 0.6093], ["O", 0.5131, 0.195, 0.7534], ["O", 0.7523, 0.2555, 0.7833], ["O", 0.834, 0.4616, 0.8165], ["O", 0.3668, 0.4498, 0.8892], ["Lu", 0.6137, 0.4141, 0.5344], ["O", 0.6709, 0.1858, 0.8693], ["Ta", 0.6383, 0.2611, 0.6394], ["O", 0.1834, 0.6268, 0.5625], ["Lu", 0.8924, 0.7748, 0.8922], ["O", 0.0129, 0.4361, 0.6022], ["O", 0.0491, 0.8202, 0.4961], ["O", 0.5804, 0.7971, 0.8172], ["Lu", 0.3027, 0.9106, 0.7083], ["O", 0.2819, 0.9657, 0.9511], ["O", 0.6909, 0.7763, 0.5824], ["Ta", 0.765, 0.3075, 0.8424], ["Ta", 0.0302, 0.5366, 0.9409], ["O", 0.2218, 0.2219, 0.4899], ["O", 0.2197, 0.9616, 0.5526], ["O", 0.4018, 0.1734, 0.8903], ["Lu", 0.8765, 0.6371, 0.702], ["O", 0.7502, 0.3186, 0.4958], ["O", 0.3273, 0.6087, 0.8049], ["O", 0.5201, 0.3852, 0.6469], ["O", 0.2623, 0.2921, 0.6544], ["Lu", 0.678, 0.591, 0.816], ["Ta", 0.5202, 0.4663, 0.9054], ["Ta", 0.9865, 0.2546, 0.905], ["O", 0.6875, 0.6463, 0.9844], ["O", 0.2812, 0.1899, 0.5752], ["Lu", 0.2663, 0.2968, 0.8708], ["O", 0.2908, 0.0259, 0.6495], ["Ta", 0.9743, 0.5711, 0.8188], ["Ta", 0.9777, 0.3243, 0.6504], ["O", 0.4399, 0.5417, 0.7065], ["O", 0.841, 0.691, 0.831], ["O", 0.0547, 0.0417, 0.4936], ["O", 0.3579, 0.3524, 0.9781], ["O", 0.2803, 0.3396, 0.7444]]}, "definitions": "The barrier for holes is the channel's valence edge less the insulator's, and that for electrons is the insulator's conduction edge less the channel's. By our own rule, the glass's valence edge passes over one filled level for every 20 anions, which in oxides usually puts it 0.2 to 0.7 eV under the highest, and with nitrogen can put it further. Its conduction edge passes over up to as many empty levels that are spread over fewer than ten atoms.", "run_times": ["r²SCAN and HSE06 on the channel's crystal in our DFT code (8 atoms): 40 s on 16 vCPUs (AMD EPYC).", "melt, quench and vibrations of the glass with PET-MAD, 5 runs (96 atoms): 981 to 3,598 s each on 4 vCPUs (AMD EPYC, Intel Xeon).", "r²SCAN relaxation of the glass in our DFT code, 5 runs (96 atoms): 207 to 606 s each on 16 vCPUs (AMD EPYC, Intel Xeon).", "levels of the glass in our DFT code, once with HSE06 and twice with dielectric-dependent PBE0, 5 runs (96 atoms): 291 to 704 s each on 16 vCPUs (AMD EPYC, Intel Xeon).", "melt and quench of the insulator on the channel with PET-MAD, 10 runs (219 atoms): 539 to 1,274 s each on 16 vCPUs (Intel Xeon).", "r²SCAN relaxation of the stack in our DFT code, 10 runs (219 atoms): 203 to 470 s each on 16 vCPUs (AMD EPYC, Intel Xeon).", "melt, quench and vibrations of the glass with PET-MAD, with no result as it passed its time limit: 14,404 s on 4 vCPUs (Intel Xeon)."]}